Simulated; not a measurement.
{"formula": "C20H19Br", "space_group": "Pc", "property": "refractive index and optical absorption", "method": {"name": "r²SCAN+rVV10 by independent particles, moved to HSE06's gap, without excitons, local fields, phonons or spin–orbit coupling", "program": "dft", "known_error": "In our tests on three crystals of molecules or rare-gas atoms the refractive index was 6 to 9% too high, partly because their relaxed cells are denser than the measured ones."}, "notes": ["Local fields, which are strong in a molecule or a molecular ion, would lower the index most along its bonds, and can halve the birefringence.", "The onsets rest on HSE06's gap, which is too narrow in such crystals, and leave out excitons, which lower a real edge and so take back much of that error, or reverse it. In our two tests, that gap lay 0.3 and 0.4 eV above the measured edge of absorption.", "The remaining notes are on the crystal's structure and ground state.", "In a crystal of molecules, the gap in r²SCAN+rVV10 was typically 35 to 45% narrower than by G₀W₀ in our tests."], "values": {"refractive_index_at_long_wavelengths": 1.85, "electronic_permittivity": 3.41, "refractive_index_at_589_nm": 1.91, "refractive_index_at_589_nm_by_polarisation": {"at 4° from c": 1.75, "nearly perpendicular to the bc plane": 1.91, "along b": 2.07}, "birefringence_at_long_wavelengths": 0.256, "birefringence_at_589_nm": 0.317, "abbe_number": 16, "onset_of_direct_absorption_at_1_per_μm_eV": 3.88, "onset_above_band_gap_eV": 0.05, "onset_of_direct_absorption_at_10_per_μm_eV": 4.08, "direct_absorption_at_589_nm_per_μm": 0, "efficiency_of_an_ideal_solar_cell_0.5_μm_thick_by_direct_absorption_percent": 0.1}, "structure": {"cell": {"a": 5.882, "b": 15.719, "c": 9.314, "beta": 120.54}, "sites": [["C", "2a", 0, 0.0184, 0], ["C", "2a", -0.0049, 0.2654, 0.4173], ["C", "2a", 0.1017, 0.0976, 0.9531], ["C", "2a", 0.1904, 0.1325, 0.5705], ["C", "2a", 0.2082, 0.0475, 0.5867], ["C", "2a", 0.3156, 0.4384, 0.6739], ["C", "2a", 0.3417, 0.3865, 0.8021], ["C", "2a", 0.4754, 0.4276, 0.6056], ["C", "2a", 0.4873, 0.2133, 0.3196], ["C", "2a", 0.5257, 0.3209, 0.8594], ["C", "2a", 0.5267, 0.2912, 0.2647], ["C", "2a", 0.6584, 0.362, 0.6644], ["C", "2a", 0.6862, 0.3061, 0.7902], ["C", "2a", 0.6991, 0.1607, 0.4201], ["C", "2a", 0.7711, 0.1425, 0.0227], ["C", "2a", 0.7827, 0.3177, 0.3161], ["C", "2a", 0.872, 0.236, 0.8344], ["C", "2a", 0.8935, 0.0572, 0.1066], ["C", "2a", 0.9105, 0.1673, 0.9303], ["C", "2a", 0.9577, 0.1849, 0.4675], ["H", "2a", 0.0579, 0.0676, 0.2337], ["H", "2a", 0.1216, 0.0886, 0.8437], ["H", "2a", 0.1943, 0.2864, 0.458], ["H", "2a", 0.2177, 0.3961, 0.8558], ["H", "2a", 0.2985, 0.1132, 0.0584], ["H", "2a", 0.2894, 0.1939, 0.2855], ["H", "2a", 0.3735, 0.1682, 0.6394], ["H", "2a", 0.4033, 0.0217, 0.6735], ["H", "2a", 0.3596, 0.3315, 0.186], ["H", "2a", 0.4553, 0.4684, 0.5061], ["H", "2a", 0.5411, 0.2814, 0.9589], ["H", "2a", 0.5591, 0.1359, 0.9338], ["H", "2a", 0.6635, 0.1021, 0.4666], ["H", "2a", 0.7532, 0.0153, 0.1158], ["H", "2a", 0.7794, 0.3524, 0.6086], ["H", "2a", 0.7906, 0.1902, 0.1137], ["H", "2a", 0.8173, 0.3794, 0.2783], ["H", "2a", 0.8338, 0.0083, 0.3865], ["H", "2a", 0.9873, 0.2387, 0.7729], ["Br", "2a", 0.0464, 0.477, 0.0841]], "relaxed_in": "r²SCAN+rVV10", "starting_structure": "a measured one from the Crystallography Open Database"}, "ground_state": {"method": "r²SCAN+rVV10", "program": "dft", "energy_above_hull_meV_per_atom": 152, "magnetic_order": "none"}, "notes_on_the_results": {"notes": ["Every transition is moved up by 0.73 eV, which makes the least direct gap 3.85 eV, as in HSE06. The band gap in HSE06 is 3.83 eV, and without phonons nothing is absorbed between the two.", "The transition across r²SCAN+rVV10's least direct gap, at Γ, is weak: its Kane energy 2|p|²/m is 0.16 eV, as a mean over polarisations. The first transition at that point whose mean Kane energy is 1 eV or more lies 0.41 eV higher.", "Some polarisation reaches 1 per μm at 3.85 eV, and at 4.20 eV all of them do, a spread of 0.35 eV. The first polarisation lies at 53° from a and the last at 11° from c, 78° apart.", "Up to 11 eV, the mean ε₂, smoothed by 0.1 eV, has peaks of 6.2 at 4.4 eV, 2.5 at 5.4 eV, 2.6 at 6.0 eV and 1.6 at 7.4 eV.", "The remaining notes are on the crystal's structure and ground state.", "Its volume ends 6% smaller than in the measured structure from which it began. The calculation leaves out thermal and zero-point expansion."]}, "run_times": {"this_property": ["HSE06 single point with band energies (80 atoms, 8 k-points, bands at 6 k-points): 34 s on 32 vCPUs (AMD EPYC).", "r²SCAN+rVV10 single point with independent-particle optics (80 atoms, 24 k-points, 12-point k-mesh for the optics, 291 bands, k·p interpolation between the k-points): 75 s on 16 vCPUs (AMD EPYC).", "r²SCAN+rVV10 single point with independent-particle optics (80 atoms, 24 k-points, 1 k-point for the optics, 110 empty bands): 50 s on 16 vCPUs (AMD EPYC).", "Together these used 51 vCPU-minutes."]}}